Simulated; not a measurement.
{"material": "amorphous Ca₀.₈Nb₀.₂O₁.₁₁N₀.₁₂ on 4H-SiC", "family": "amorphous insulators on GaN and silicon carbide", "design": {"channel": "4H-SiC", "host": "Ca", "guest": "Nb", "share": 0.2, "nitrogen": 0.1}, "what": "one periodic stack of amorphous Ca₀.₈Nb₀.₂O₁.₁₁N₀.₁₂ and 4H-SiC(0001), with two interfaces", "formula": "Ca36Nb9C120H24N7O60Si120", "method": "Quenched from the melt with the learned potential PET-MAD, and partly relaxed in r²SCAN with the channel's inner planes held. The barriers use this stack's line-up, HSE06 edges for the channel, and dielectric-dependent PBE0 edges for the vibrating glass. The channel is two mirrored halves, whose backs are capped with hydrogen and face each other across a gap.", "check_against_measurements": {"summary": "Barriers for holes were compared with 18 photoemission values from three groups, mostly of simple oxides on GaN. A change of insulator within one group's values was 0.63 eV off, against 1.03 eV for predicting no change, but among the metal oxides alone it was hardly better than predicting no change. Barriers for electrons failed the same check (1.6 eV off, no better than no change), and oxynitrides, the interface's own dipole and the other properties are unchecked.", "properties": {"barrier for holes": {"bar": "missed, with an error in a change of 0.63 eV, where 0.5 was allowed and predicting no change gives 1.03", "least_change_taken_as_resolved": "0.65 eV"}}, "failed": {"barrier for electrons": "an error in a change of 1.63 eV, against a bar of 0.50 and 1.60 for predicting no change"}}, "known_limit": "Against 12 measured cases on GaN and SiC, ten of this method's conduction edges were within about 0.8 eV, as often high as low. MgO's was about 3 eV too low, and that of an oxide of Al and Ti 1.5 eV too high. So a change in the barrier for electrons between insulators was no better than predicting none.", "caveats": ["By our own rule, a cell is partly crystallised if its cations' strongest Bragg peak is over half a perfect crystal's. Glassy ones have 0.15 to 0.4 of it, and some lie between.", "The hybrid's gaps of these glasses can miss those of real films by about 2 eV either way. Silica's is 9.9 eV against a measured 8.9 (Afanas'ev and Stesmans, 2000), and MgO's barriers on GaN are 2.3 eV for holes and 0.1 for electrons, against a measured 1.2 and 2.8 (Supardan and colleagues, 2019)."], "quench_ps": 13.8, "partly_crystallised": false, "strongest_bragg_peak_of_the_cations": 0.323, "barriers_ev": {"electrons": -0.468, "holes": 2.248}, "r2scan_gap_at_one_k_point_ev": 0.105, "largest_force_left_ev_angstrom": 0.129, "structure_from_learned_potential": {"lattice_angstrom": [[9.228, 5.328, 0.0], [-9.228, 5.328, 0.0], [0.0, 0.0, 53.536]], "sites_fractional": [["Si", 0.9991, 0.499, 0.5129], ["Si", 0.1646, 0.8329, 0.5043], ["Si", 0.9997, 0.0058, 0.5149], ["Si", 0.1736, 0.3382, 0.5127], ["Si", 0.3344, 0.6783, 0.5116], ["Si", 0.3299, 0.1604, 0.514], ["Si", 0.4996, 0.502, 0.5127], ["Si", 0.6632, 0.8295, 0.5122], ["Si", 0.5111, 0.0047, 0.513], ["Si", 0.6675, 0.3373, 0.5137], ["Si", 0.831, 0.6666, 0.5131], ["Si", 0.8334, 0.1709, 0.5108], ["C", 0.1627, 0.6651, 0.4992], ["C", 0.3366, 0.9982, 0.5006], ["C", 0.1675, 0.1673, 0.5012], ["C", 0.3356, 0.5077, 0.5005], ["C", 0.5026, 0.8375, 0.4996], ["C", 0.4972, 0.3316, 0.5015], ["C", 0.6669, 0.6656, 0.4999], ["C", 0.8324, 0.0004, 0.5008], ["C", 0.6679, 0.1723, 0.4996], ["C", 0.8342, 0.5019, 0.5008], ["C", 0.9987, 0.8369, 0.5012], ["C", 0.0041, 0.3359, 0.5003], ["Si", 0.1657, 0.6651, 0.4639], ["Si", 0.3353, 0.0008, 0.4645], ["Si", 0.1666, 0.1671, 0.4657], ["Si", 0.3341, 0.5014, 0.4653], ["Si", 0.5012, 0.8343, 0.4649], ["Si", 0.4994, 0.3331, 0.4658], ["Si", 0.6662, 0.6658, 0.4651], ["Si", 0.8334, 0.0003, 0.4655], ["Si", 0.6668, 0.1677, 0.4649], ["Si", 0.8326, 0.4995, 0.4655], ["Si", 0.9985, 0.8341, 0.4647], ["Si", 0.0007, 0.3336, 0.4651], ["C", 0.1667, 0.5, 0.4532], ["C", 0.3333, 0.8333, 0.4532], ["C", 0.1667, 1.0, 0.4532], ["C", 0.3333, 0.3333, 0.4532], ["C", 0.5, 0.6667, 0.4532], ["C", 0.5, 0.1667, 0.4532], ["C", 0.6667, 0.5, 0.4532], ["C", 0.8333, 0.8333, 0.4532], ["C", 0.6667, 1.0, 0.4532], ["C", 0.8333, 0.3333, 0.4532], ["C", 0.0, 0.6667, 0.4532], ["C", 0.0, 0.1667, 0.4532], ["Si", 0.1667, 0.5, 0.4178], ["Si", 0.3333, 0.8333, 0.4178], ["Si", 0.1667, 1.0, 0.4178], ["Si", 0.3333, 0.3333, 0.4178], ["Si", 0.5, 0.6667, 0.4178], ["Si", 0.5, 0.1667, 0.4178], ["Si", 0.6667, 0.5, 0.4178], ["Si", 0.8333, 0.8333, 0.4178], ["Si", 0.6667, 1.0, 0.4178], ["Si", 0.8333, 0.3333, 0.4178], ["Si", 0.0, 0.6667, 0.4178], ["Si", 0.0, 0.1667, 0.4178], ["C", 0.1667, 0.6667, 0.406], ["C", 0.3333, 0.0, 0.406], ["C", 0.1667, 0.1667, 0.406], ["C", 0.3333, 0.5, 0.406], ["C", 0.5, 0.8333, 0.406], ["C", 0.5, 0.3333, 0.406], ["C", 0.6667, 0.6667, 0.406], ["C", 0.8333, 0.0, 0.406], ["C", 0.6667, 0.1667, 0.406], ["C", 0.8333, 0.5, 0.406], ["C", 0.0, 0.8333, 0.406], ["C", 0.0, 0.3333, 0.406], ["Si", 0.1667, 0.6667, 0.3708], ["Si", 0.3333, 0.0, 0.3708], ["Si", 0.1667, 0.1667, 0.3708], ["Si", 0.3333, 0.5, 0.3708], ["Si", 0.5, 0.8333, 0.3708], ["Si", 0.5, 0.3333, 0.3708], ["Si", 0.6667, 0.6667, 0.3708], ["Si", 0.8333, 0.0, 0.3708], ["Si", 0.6667, 0.1667, 0.3708], ["Si", 0.8333, 0.5, 0.3708], ["Si", 0.0, 0.8333, 0.3708], ["Si", 0.0, 0.3333, 0.3708], ["C", 1.0, 0.5, 0.3591], ["C", 0.1667, 0.8333, 0.3591], ["C", 0.0, 0.0, 0.3591], ["C", 0.1667, 0.3333, 0.3591], ["C", 0.3333, 0.6667, 0.3591], ["C", 0.3333, 0.1667, 0.3591], ["C", 0.5, 0.5, 0.3591], ["C", 0.6667, 0.8333, 0.3591], ["C", 0.5, 1.0, 0.3591], ["C", 0.6667, 0.3333, 0.3591], ["C", 0.8333, 0.6667, 0.3591], ["C", 0.8333, 0.1667, 0.3591], ["Si", 1.0, 0.5, 0.3238], ["Si", 0.1667, 0.8333, 0.3238], ["Si", 0.0, 0.0, 0.3238], ["Si", 0.1667, 0.3333, 0.3238], ["Si", 0.3333, 0.6667, 0.3238], ["Si", 0.3333, 0.1667, 0.3238], ["Si", 0.5, 0.5, 0.3238], ["Si", 0.6667, 0.8333, 0.3238], ["Si", 0.5, 1.0, 0.3238], ["Si", 0.6667, 0.3333, 0.3238], ["Si", 0.8333, 0.6667, 0.3238], ["Si", 0.8333, 0.1667, 0.3238], ["C", 0.1667, 0.6667, 0.312], ["C", 0.3333, 0.0, 0.312], ["C", 0.1667, 0.1667, 0.312], ["C", 0.3333, 0.5, 0.312], ["C", 0.5, 0.8333, 0.312], ["C", 0.5, 0.3333, 0.312], ["C", 0.6667, 0.6667, 0.312], ["C", 0.8333, 0.0, 0.312], ["C", 0.6667, 0.1667, 0.312], ["C", 0.8333, 0.5, 0.312], ["C", 0.0, 0.8333, 0.312], ["C", 0.0, 0.3333, 0.312], ["H", 0.1667, 0.6667, 0.292], ["H", 0.3333, 0.0, 0.292], ["H", 0.1667, 0.1667, 0.292], ["H", 0.3333, 0.5, 0.292], ["H", 0.5, 0.8333, 0.292], ["H", 0.5, 0.3333, 0.292], ["H", 0.6667, 0.6667, 0.292], ["H", 0.8333, 0.0, 0.292], ["H", 0.6667, 0.1667, 0.292], ["H", 0.8333, 0.5, 0.292], ["H", 0.0, 0.8333, 0.292], ["H", 0.0, 0.3333, 0.292], ["Si", 0.9994, 0.5034, 0.9994], ["Si", 0.1667, 0.8321, 0.0007], ["Si", 0.9999, 0.9988, 0.9994], ["Si", 0.1637, 0.3392, 0.9994], ["Si", 0.3367, 0.6681, 0.9984], ["Si", 0.3372, 0.1676, 0.9999], ["Si", 0.4981, 0.4936, 0.0], ["Si", 0.6675, 0.8366, 0.0001], ["Si", 0.5002, 0.9978, 0.9982], ["Si", 0.6687, 0.3315, 0.0008], ["Si", 0.8309, 0.667, 0.9994], ["Si", 0.8357, 0.1657, 0.0008], ["C", 0.169, 0.6666, 0.0119], ["C", 0.3347, 0.0006, 0.0115], ["C", 0.1677, 0.1684, 0.0105], ["C", 0.3349, 0.5007, 0.0112], ["C", 0.5009, 0.8339, 0.0115], ["C", 0.5016, 0.3314, 0.0124], ["C", 0.6632, 0.6659, 0.0112], ["C", 0.8352, 0.999, 0.0122], ["C", 0.667, 0.1643, 0.0115], ["C", 0.8322, 0.501, 0.0117], ["C", 0.9993, 0.8332, 0.0118], ["C", 0.9978, 0.3356, 0.0122], ["Si", 0.1673, 0.6664, 0.0467], ["Si", 0.3339, 0.0002, 0.0467], ["Si", 0.1668, 0.1668, 0.0464], ["Si", 0.3337, 0.5005, 0.0466], ["Si", 0.4997, 0.8333, 0.0466], ["Si", 0.5001, 0.3329, 0.0473], ["Si", 0.6657, 0.6665, 0.0467], ["Si", 0.8338, 0.9996, 0.0472], ["Si", 0.6664, 0.1659, 0.0468], ["Si", 0.8335, 0.5003, 0.0469], ["Si", 0.9998, 0.8334, 0.0468], ["Si", 0.9997, 0.3341, 0.047], ["C", 0.1667, 0.5, 0.0587], ["C", 0.3333, 0.8333, 0.0587], ["C", 0.1667, 1.0, 0.0587], ["C", 0.3333, 0.3333, 0.0587], ["C", 0.5, 0.6667, 0.0587], ["C", 0.5, 0.1667, 0.0587], ["C", 0.6667, 0.5, 0.0587], ["C", 0.8333, 0.8333, 0.0587], ["C", 0.6667, 1.0, 0.0587], ["C", 0.8333, 0.3333, 0.0587], ["C", 0.0, 0.6667, 0.0587], ["C", 0.0, 0.1667, 0.0587], ["Si", 0.1667, 0.5, 0.0941], ["Si", 0.3333, 0.8333, 0.0941], ["Si", 0.1667, 1.0, 0.0941], ["Si", 0.3333, 0.3333, 0.0941], ["Si", 0.5, 0.6667, 0.0941], ["Si", 0.5, 0.1667, 0.0941], ["Si", 0.6667, 0.5, 0.0941], ["Si", 0.8333, 0.8333, 0.0941], ["Si", 0.6667, 1.0, 0.0941], ["Si", 0.8333, 0.3333, 0.0941], ["Si", 0.0, 0.6667, 0.0941], ["Si", 0.0, 0.1667, 0.0941], ["C", 0.1667, 0.6667, 0.1058], ["C", 0.3333, 0.0, 0.1058], ["C", 0.1667, 0.1667, 0.1058], ["C", 0.3333, 0.5, 0.1058], ["C", 0.5, 0.8333, 0.1058], ["C", 0.5, 0.3333, 0.1058], ["C", 0.6667, 0.6667, 0.1058], ["C", 0.8333, 0.0, 0.1058], ["C", 0.6667, 0.1667, 0.1058], ["C", 0.8333, 0.5, 0.1058], ["C", 0.0, 0.8333, 0.1058], ["C", 0.0, 0.3333, 0.1058], ["Si", 0.1667, 0.6667, 0.1411], ["Si", 0.3333, 0.0, 0.1411], ["Si", 0.1667, 0.1667, 0.1411], ["Si", 0.3333, 0.5, 0.1411], ["Si", 0.5, 0.8333, 0.1411], ["Si", 0.5, 0.3333, 0.1411], ["Si", 0.6667, 0.6667, 0.1411], ["Si", 0.8333, 0.0, 0.1411], ["Si", 0.6667, 0.1667, 0.1411], ["Si", 0.8333, 0.5, 0.1411], ["Si", 0.0, 0.8333, 0.1411], ["Si", 0.0, 0.3333, 0.1411], ["C", 1.0, 0.5, 0.1528], ["C", 0.1667, 0.8333, 0.1528], ["C", 0.0, 0.0, 0.1528], ["C", 0.1667, 0.3333, 0.1528], ["C", 0.3333, 0.6667, 0.1528], ["C", 0.3333, 0.1667, 0.1528], ["C", 0.5, 0.5, 0.1528], ["C", 0.6667, 0.8333, 0.1528], ["C", 0.5, 1.0, 0.1528], ["C", 0.6667, 0.3333, 0.1528], ["C", 0.8333, 0.6667, 0.1528], ["C", 0.8333, 0.1667, 0.1528], ["Si", 1.0, 0.5, 0.1881], ["Si", 0.1667, 0.8333, 0.1881], ["Si", 0.0, 0.0, 0.1881], ["Si", 0.1667, 0.3333, 0.1881], ["Si", 0.3333, 0.6667, 0.1881], ["Si", 0.3333, 0.1667, 0.1881], ["Si", 0.5, 0.5, 0.1881], ["Si", 0.6667, 0.8333, 0.1881], ["Si", 0.5, 1.0, 0.1881], ["Si", 0.6667, 0.3333, 0.1881], ["Si", 0.8333, 0.6667, 0.1881], ["Si", 0.8333, 0.1667, 0.1881], ["C", 0.1667, 0.6667, 0.1999], ["C", 0.3333, 0.0, 0.1999], ["C", 0.1667, 0.1667, 0.1999], ["C", 0.3333, 0.5, 0.1999], ["C", 0.5, 0.8333, 0.1999], ["C", 0.5, 0.3333, 0.1999], ["C", 0.6667, 0.6667, 0.1999], ["C", 0.8333, 0.0, 0.1999], ["C", 0.6667, 0.1667, 0.1999], ["C", 0.8333, 0.5, 0.1999], ["C", 0.0, 0.8333, 0.1999], ["C", 0.0, 0.3333, 0.1999], ["H", 0.1667, 0.6667, 0.2199], ["H", 0.3333, 0.0, 0.2199], ["H", 0.1667, 0.1667, 0.2199], ["H", 0.3333, 0.5, 0.2199], ["H", 0.5, 0.8333, 0.2199], ["H", 0.5, 0.3333, 0.2199], ["H", 0.6667, 0.6667, 0.2199], ["H", 0.8333, 0.0, 0.2199], ["H", 0.6667, 0.1667, 0.2199], ["H", 0.8333, 0.5, 0.2199], ["H", 0.0, 0.8333, 0.2199], ["H", 0.0, 0.3333, 0.2199], ["Ca", 0.6129, 0.6617, 0.6253], ["O", 0.8312, 0.6723, 0.5431], ["O", 0.7414, 0.1246, 0.6457], ["O", 0.9904, 0.0049, 0.5448], ["O", 0.2028, 0.0351, 0.9113], ["Ca", 0.8025, 0.9943, 0.5641], ["Ca", 0.9129, 0.3204, 0.9408], ["O", 0.1639, 0.8293, 0.9705], ["O", 0.4171, 0.1331, 0.8703], ["O", 0.4326, 0.1185, 0.6533], ["O", 0.6624, 0.3246, 0.9698], ["O", 0.5079, 0.1921, 0.9221], ["Ca", 0.3114, 0.4822, 0.9003], ["O", 0.8312, 0.8573, 0.9241], ["O", 0.9347, 0.4729, 0.6437], ["Nb", 0.8291, 0.0063, 0.9442], ["Ca", 0.3942, 0.2782, 0.6714], ["N", 0.1686, 0.0927, 0.6887], ["O", 0.1897, 0.7706, 0.925], ["O", 0.9457, 0.1654, 0.6924], ["O", 0.4961, 0.9909, 0.9683], ["O", 0.5273, 0.7869, 0.649], ["Nb", 0.1689, 0.6195, 0.9483], ["Nb", 0.0316, 0.1037, 0.6682], ["O", 0.6857, 0.4935, 0.9278], ["Ca", 0.9266, 0.8333, 0.7029], ["O", 0.0881, 0.7579, 0.5821], ["Nb", 0.2818, 0.3688, 0.6176], ["O", 0.8411, 0.1532, 0.9706], ["O", 0.6483, 0.812, 0.542], ["O", 0.1219, 0.853, 0.6335], ["Ca", 0.6153, 0.1127, 0.8919], ["Ca", 0.6996, 0.9469, 0.6725], ["Ca", 0.2988, 0.8842, 0.5618], ["O", 0.3221, 0.708, 0.5408], ["Ca", 0.7541, 0.5792, 0.775], ["O", 0.4683, 0.4079, 0.8762], ["Ca", 0.1725, 0.6898, 0.6138], ["O", 0.6983, 0.0415, 0.9274], ["O", 0.542, 0.1939, 0.5924], ["Ca", 0.9928, 0.7994, 0.9432], ["N", 0.5333, 0.0221, 0.5448], ["Ca", 0.6084, 0.8358, 0.8743], ["O", 0.1342, 0.4831, 0.9228], ["O", 0.8916, 0.9076, 0.6613], ["Ca", 0.2409, 0.8691, 0.8855], ["O", 0.8218, 0.6729, 0.9696], ["O", 0.1647, 0.442, 0.6009], ["Ca", 0.3386, 0.5569, 0.5648], ["Ca", 0.9774, 0.8622, 0.6008], ["Ca", 0.5392, 0.3308, 0.8454], ["N", 0.1298, 0.2489, 0.6425], ["Ca", 0.9539, 0.0456, 0.8874], ["O", 0.736, 0.8568, 0.5981], ["Ca", 0.2269, 0.9192, 0.6705], ["O", 0.858, 0.6912, 0.8093], ["O", 0.9819, 0.1564, 0.9261], ["N", 0.9979, 0.5152, 0.9675], ["O", 0.1865, 0.2329, 0.881], ["O", 0.1525, 0.3515, 0.9699], ["Ca", 0.6694, 0.2844, 0.645], ["O", 0.3529, 0.1775, 0.9688], ["Ca", 0.6667, 0.6647, 0.5698], ["Ca", 0.6366, 0.6627, 0.9464], ["Ca", 0.9005, 0.6658, 0.648], ["O", 0.8007, 0.7842, 0.8632], ["Ca", 0.8894, 0.5622, 0.5709], ["O", 0.4489, 0.8844, 0.8917], ["Nb", 0.6521, 0.1839, 0.565], ["O", 0.009, 0.5022, 0.5431], ["O", 0.3211, 0.1268, 0.5434], ["O", 0.7602, 0.5874, 0.7346], ["Ca", 0.9423, 0.2857, 0.6261], ["O", 0.0238, 0.7219, 0.686], ["N", 0.3419, 0.6719, 0.9662], ["O", 0.4271, 0.4235, 0.7063], ["O", 0.4197, 0.457, 0.6449], ["N", 0.6731, 0.3438, 0.5462], ["Nb", 0.8807, 0.6928, 0.844], ["O", 0.6783, 0.854, 0.969], ["Ca", 0.4387, 0.3091, 0.5689], ["O", 0.3789, 0.868, 0.6005], ["Ca", 0.6022, 0.9523, 0.6161], ["O", 0.5013, 0.4695, 0.9694], ["Ca", 0.4862, 0.8351, 0.9325], ["O", 0.7614, 0.5052, 0.8566], ["O", 0.272, 0.2108, 0.6015], ["Ca", 0.1789, 0.2037, 0.9478], ["Nb", 0.3356, 0.2121, 0.8935], ["O", 0.8083, 0.1945, 0.5887], ["O", 0.3759, 0.3403, 0.9237], ["O", 0.4951, 0.5029, 0.5431], ["O", 0.7694, 0.0595, 0.8745], ["Ca", 0.9941, 0.498, 0.6846], ["Ca", 0.6715, 0.5866, 0.8914], ["O", 0.675, 0.4445, 0.678], ["Ca", 0.3312, 0.993, 0.9448], ["O", 0.8293, 0.1824, 0.5411], ["Ca", 0.0134, 0.3283, 0.5652], ["O", 0.1906, 0.3505, 0.5429], ["Nb", 0.5417, 0.3401, 0.9451], ["O", 0.7979, 0.6332, 0.6079], ["O", 0.1964, 0.5112, 0.6951], ["N", 0.6666, 0.7139, 0.6954], ["O", 0.5309, 0.6735, 0.9084], ["Ca", 0.3392, 0.045, 0.6156], ["O", 0.9948, 0.9977, 0.9682], ["Ca", 0.1776, 0.3218, 0.7111], ["Ca", 0.4118, 0.6069, 0.6764], ["Nb", 0.635, 0.5377, 0.7055], ["O", 0.4542, 0.5106, 0.5952], ["O", 0.0661, 0.7684, 0.8549]]}, "structure_after_r2scan": {"lattice_angstrom": [[9.228, 5.328, 0.0], [-9.228, 5.328, 0.0], [0.0, 0.0, 53.536]], "sites_fractional": [["Si", 0.9995, 0.498, 0.5126], ["Si", 0.1643, 0.8324, 0.5042], ["Si", 0.0003, 0.0041, 0.5142], ["Si", 0.1724, 0.3352, 0.5124], ["Si", 0.3344, 0.6752, 0.5114], ["Si", 0.3285, 0.1587, 0.5136], ["Si", 0.4987, 0.4995, 0.5123], ["Si", 0.663, 0.8285, 0.512], ["Si", 0.5089, 0.0028, 0.5127], ["Si", 0.6671, 0.3355, 0.5135], ["Si", 0.8323, 0.6658, 0.5128], ["Si", 0.8321, 0.1684, 0.5107], ["C", 0.1632, 0.6646, 0.4993], ["C", 0.336, 0.9974, 0.5004], ["C", 0.1672, 0.1659, 0.5008], ["C", 0.3347, 0.5051, 0.5004], ["C", 0.502, 0.8358, 0.4996], ["C", 0.497, 0.33, 0.5015], ["C", 0.6667, 0.6643, 0.5001], ["C", 0.8318, 0.999, 0.5008], ["C", 0.6672, 0.1706, 0.4997], ["C", 0.8339, 0.5004, 0.5009], ["C", 0.9982, 0.8354, 0.5008], ["C", 0.0029, 0.3337, 0.5004], ["Si", 0.1657, 0.6653, 0.4639], ["Si", 0.3349, 0.0003, 0.4644], ["Si", 0.1666, 0.1669, 0.4655], ["Si", 0.3342, 0.5011, 0.4652], ["Si", 0.5011, 0.8341, 0.4649], ["Si", 0.4994, 0.3329, 0.4657], ["Si", 0.6662, 0.6656, 0.4651], ["Si", 0.8333, 0.0, 0.4654], ["Si", 0.6667, 0.1674, 0.4649], ["Si", 0.8325, 0.4992, 0.4655], ["Si", 0.9986, 0.8338, 0.4645], ["Si", 0.0004, 0.3332, 0.4652], ["C", 0.1667, 0.5, 0.4532], ["C", 0.3333, 0.8333, 0.4532], ["C", 0.1667, 1.0, 0.4532], ["C", 0.3333, 0.3333, 0.4532], ["C", 0.5, 0.6667, 0.4532], ["C", 0.5, 0.1667, 0.4532], ["C", 0.6667, 0.5, 0.4532], ["C", 0.8333, 0.8333, 0.4532], ["C", 0.6667, 1.0, 0.4532], ["C", 0.8333, 0.3333, 0.4532], ["C", 0.0, 0.6667, 0.4532], ["C", 0.0, 0.1667, 0.4532], ["Si", 0.1667, 0.5, 0.4178], ["Si", 0.3333, 0.8333, 0.4178], ["Si", 0.1667, 1.0, 0.4178], ["Si", 0.3333, 0.3333, 0.4178], ["Si", 0.5, 0.6667, 0.4178], ["Si", 0.5, 0.1667, 0.4178], ["Si", 0.6667, 0.5, 0.4178], ["Si", 0.8333, 0.8333, 0.4178], ["Si", 0.6667, 1.0, 0.4178], ["Si", 0.8333, 0.3333, 0.4178], ["Si", 0.0, 0.6667, 0.4178], ["Si", 0.0, 0.1667, 0.4178], ["C", 0.1667, 0.6667, 0.406], ["C", 0.3333, 0.0, 0.406], ["C", 0.1667, 0.1667, 0.406], ["C", 0.3333, 0.5, 0.406], ["C", 0.5, 0.8333, 0.406], ["C", 0.5, 0.3333, 0.406], ["C", 0.6667, 0.6667, 0.406], ["C", 0.8333, 0.0, 0.406], ["C", 0.6667, 0.1667, 0.406], ["C", 0.8333, 0.5, 0.406], ["C", 0.0, 0.8333, 0.406], ["C", 0.0, 0.3333, 0.406], ["Si", 0.1667, 0.6667, 0.3708], ["Si", 0.3333, 0.0, 0.3708], ["Si", 0.1667, 0.1667, 0.3708], ["Si", 0.3333, 0.5, 0.3708], ["Si", 0.5, 0.8333, 0.3708], ["Si", 0.5, 0.3333, 0.3708], ["Si", 0.6667, 0.6667, 0.3708], ["Si", 0.8333, 0.0, 0.3708], ["Si", 0.6667, 0.1667, 0.3708], ["Si", 0.8333, 0.5, 0.3708], ["Si", 0.0, 0.8333, 0.3708], ["Si", 0.0, 0.3333, 0.3708], ["C", 1.0, 0.5, 0.3591], ["C", 0.1667, 0.8333, 0.3591], ["C", 0.0, 0.0, 0.3591], ["C", 0.1667, 0.3333, 0.3591], ["C", 0.3333, 0.6667, 0.3591], ["C", 0.3333, 0.1667, 0.3591], ["C", 0.5, 0.5, 0.3591], ["C", 0.6667, 0.8333, 0.3591], ["C", 0.5, 1.0, 0.3591], ["C", 0.6667, 0.3333, 0.3591], ["C", 0.8333, 0.6667, 0.3591], ["C", 0.8333, 0.1667, 0.3591], ["Si", 1.0, 0.5, 0.3238], ["Si", 0.1667, 0.8333, 0.3238], ["Si", 0.0, 0.0, 0.3238], ["Si", 0.1667, 0.3333, 0.3238], ["Si", 0.3333, 0.6667, 0.3238], ["Si", 0.3333, 0.1667, 0.3238], ["Si", 0.5, 0.5, 0.3238], ["Si", 0.6667, 0.8333, 0.3238], ["Si", 0.5, 1.0, 0.3238], ["Si", 0.6667, 0.3333, 0.3238], ["Si", 0.8333, 0.6667, 0.3238], ["Si", 0.8333, 0.1667, 0.3238], ["C", 0.1667, 0.6667, 0.312], ["C", 0.3333, 0.0, 0.312], ["C", 0.1667, 0.1667, 0.312], ["C", 0.3333, 0.5, 0.312], ["C", 0.5, 0.8333, 0.312], ["C", 0.5, 0.3333, 0.312], ["C", 0.6667, 0.6667, 0.312], ["C", 0.8333, 0.0, 0.312], ["C", 0.6667, 0.1667, 0.312], ["C", 0.8333, 0.5, 0.312], ["C", 0.0, 0.8333, 0.312], ["C", 0.0, 0.3333, 0.312], ["H", 0.1667, 0.6667, 0.292], ["H", 0.3333, 0.0, 0.292], ["H", 0.1667, 0.1667, 0.292], ["H", 0.3333, 0.5, 0.292], ["H", 0.5, 0.8333, 0.292], ["H", 0.5, 0.3333, 0.292], ["H", 0.6667, 0.6667, 0.292], ["H", 0.8333, 0.0, 0.292], ["H", 0.6667, 0.1667, 0.292], ["H", 0.8333, 0.5, 0.292], ["H", 0.0, 0.8333, 0.292], ["H", 0.0, 0.3333, 0.292], ["Si", 0.9983, 0.5025, 0.9997], ["Si", 0.1656, 0.8307, 0.0008], ["Si", 0.999, 0.9977, 0.9997], ["Si", 0.1628, 0.339, 0.9995], ["Si", 0.3358, 0.6674, 0.9986], ["Si", 0.3366, 0.1668, 0.0002], ["Si", 0.4974, 0.4928, 0.0002], ["Si", 0.6663, 0.8359, 0.0002], ["Si", 0.4997, 0.9975, 0.9984], ["Si", 0.6684, 0.331, 0.0013], ["Si", 0.8301, 0.6661, 0.9996], ["Si", 0.8348, 0.1648, 0.0011], ["C", 0.1681, 0.6656, 0.0119], ["C", 0.3337, 0.9994, 0.0114], ["C", 0.167, 0.168, 0.0103], ["C", 0.3342, 0.4998, 0.0112], ["C", 0.5001, 0.8334, 0.0114], ["C", 0.5012, 0.3308, 0.0124], ["C", 0.6625, 0.6654, 0.0111], ["C", 0.8343, 0.9981, 0.0122], ["C", 0.6664, 0.1637, 0.0115], ["C", 0.8316, 0.5005, 0.0118], ["C", 0.9987, 0.8322, 0.0117], ["C", 0.9969, 0.3345, 0.0122], ["Si", 0.1672, 0.6662, 0.0469], ["Si", 0.3337, 1.0, 0.0468], ["Si", 0.1667, 0.1668, 0.0464], ["Si", 0.3337, 0.5005, 0.0466], ["Si", 0.4997, 0.8332, 0.0467], ["Si", 0.5001, 0.3328, 0.0474], ["Si", 0.6655, 0.6664, 0.0467], ["Si", 0.8335, 0.9994, 0.0472], ["Si", 0.6664, 0.1658, 0.0469], ["Si", 0.8334, 0.5002, 0.047], ["Si", 0.9996, 0.8332, 0.0469], ["Si", 0.9995, 0.334, 0.047], ["C", 0.1667, 0.5, 0.0587], ["C", 0.3333, 0.8333, 0.0587], ["C", 0.1667, 1.0, 0.0587], ["C", 0.3333, 0.3333, 0.0587], ["C", 0.5, 0.6667, 0.0587], ["C", 0.5, 0.1667, 0.0587], ["C", 0.6667, 0.5, 0.0587], ["C", 0.8333, 0.8333, 0.0587], ["C", 0.6667, 1.0, 0.0587], ["C", 0.8333, 0.3333, 0.0587], ["C", 0.0, 0.6667, 0.0587], ["C", 0.0, 0.1667, 0.0587], ["Si", 0.1667, 0.5, 0.0941], ["Si", 0.3333, 0.8333, 0.0941], ["Si", 0.1667, 1.0, 0.0941], ["Si", 0.3333, 0.3333, 0.0941], ["Si", 0.5, 0.6667, 0.0941], ["Si", 0.5, 0.1667, 0.0941], ["Si", 0.6667, 0.5, 0.0941], ["Si", 0.8333, 0.8333, 0.0941], ["Si", 0.6667, 1.0, 0.0941], ["Si", 0.8333, 0.3333, 0.0941], ["Si", 0.0, 0.6667, 0.0941], ["Si", 0.0, 0.1667, 0.0941], ["C", 0.1667, 0.6667, 0.1058], ["C", 0.3333, 0.0, 0.1058], ["C", 0.1667, 0.1667, 0.1058], ["C", 0.3333, 0.5, 0.1058], ["C", 0.5, 0.8333, 0.1058], ["C", 0.5, 0.3333, 0.1058], ["C", 0.6667, 0.6667, 0.1058], ["C", 0.8333, 0.0, 0.1058], ["C", 0.6667, 0.1667, 0.1058], ["C", 0.8333, 0.5, 0.1058], ["C", 0.0, 0.8333, 0.1058], ["C", 0.0, 0.3333, 0.1058], ["Si", 0.1667, 0.6667, 0.1411], ["Si", 0.3333, 0.0, 0.1411], ["Si", 0.1667, 0.1667, 0.1411], ["Si", 0.3333, 0.5, 0.1411], ["Si", 0.5, 0.8333, 0.1411], ["Si", 0.5, 0.3333, 0.1411], ["Si", 0.6667, 0.6667, 0.1411], ["Si", 0.8333, 0.0, 0.1411], ["Si", 0.6667, 0.1667, 0.1411], ["Si", 0.8333, 0.5, 0.1411], ["Si", 0.0, 0.8333, 0.1411], ["Si", 0.0, 0.3333, 0.1411], ["C", 1.0, 0.5, 0.1528], ["C", 0.1667, 0.8333, 0.1528], ["C", 0.0, 0.0, 0.1528], ["C", 0.1667, 0.3333, 0.1528], ["C", 0.3333, 0.6667, 0.1528], ["C", 0.3333, 0.1667, 0.1528], ["C", 0.5, 0.5, 0.1528], ["C", 0.6667, 0.8333, 0.1528], ["C", 0.5, 1.0, 0.1528], ["C", 0.6667, 0.3333, 0.1528], ["C", 0.8333, 0.6667, 0.1528], ["C", 0.8333, 0.1667, 0.1528], ["Si", 1.0, 0.5, 0.1881], ["Si", 0.1667, 0.8333, 0.1881], ["Si", 0.0, 0.0, 0.1881], ["Si", 0.1667, 0.3333, 0.1881], ["Si", 0.3333, 0.6667, 0.1881], ["Si", 0.3333, 0.1667, 0.1881], ["Si", 0.5, 0.5, 0.1881], ["Si", 0.6667, 0.8333, 0.1881], ["Si", 0.5, 1.0, 0.1881], ["Si", 0.6667, 0.3333, 0.1881], ["Si", 0.8333, 0.6667, 0.1881], ["Si", 0.8333, 0.1667, 0.1881], ["C", 0.1667, 0.6667, 0.1999], ["C", 0.3333, 0.0, 0.1999], ["C", 0.1667, 0.1667, 0.1999], ["C", 0.3333, 0.5, 0.1999], ["C", 0.5, 0.8333, 0.1999], ["C", 0.5, 0.3333, 0.1999], ["C", 0.6667, 0.6667, 0.1999], ["C", 0.8333, 0.0, 0.1999], ["C", 0.6667, 0.1667, 0.1999], ["C", 0.8333, 0.5, 0.1999], ["C", 0.0, 0.8333, 0.1999], ["C", 0.0, 0.3333, 0.1999], ["H", 0.1667, 0.6667, 0.2199], ["H", 0.3333, 0.0, 0.2199], ["H", 0.1667, 0.1667, 0.2199], ["H", 0.3333, 0.5, 0.2199], ["H", 0.5, 0.8333, 0.2199], ["H", 0.5, 0.3333, 0.2199], ["H", 0.6667, 0.6667, 0.2199], ["H", 0.8333, 0.0, 0.2199], ["H", 0.6667, 0.1667, 0.2199], ["H", 0.8333, 0.5, 0.2199], ["H", 0.0, 0.8333, 0.2199], ["H", 0.0, 0.3333, 0.2199], ["Ca", 0.6172, 0.6507, 0.6239], ["O", 0.8348, 0.6703, 0.543], ["O", 0.7373, 0.126, 0.6445], ["O", 0.9934, 0.0022, 0.5442], ["O", 0.1967, 0.033, 0.9111], ["Ca", 0.8116, 0.9915, 0.5637], ["Ca", 0.9152, 0.32, 0.9416], ["O", 0.1623, 0.8248, 0.9704], ["O", 0.4165, 0.1316, 0.8713], ["O", 0.4221, 0.1097, 0.6523], ["O", 0.6633, 0.3237, 0.9699], ["O", 0.5005, 0.1897, 0.9222], ["Ca", 0.3087, 0.4817, 0.902], ["O", 0.8308, 0.8565, 0.9241], ["O", 0.9876, 0.4902, 0.643], ["Nb", 0.8303, 0.0055, 0.9448], ["Ca", 0.3981, 0.276, 0.6716], ["N", 0.1755, 0.1161, 0.6928], ["O", 0.1826, 0.7699, 0.9247], ["O", 0.994, 0.2542, 0.6959], ["O", 0.4963, 0.9919, 0.9683], ["O", 0.532, 0.7825, 0.6461], ["Nb", 0.1658, 0.6212, 0.9488], ["Nb", 0.0448, 0.146, 0.6739], ["O", 0.6819, 0.4901, 0.9276], ["Ca", 0.9282, 0.8388, 0.702], ["O", 0.0882, 0.7479, 0.5828], ["Nb", 0.285, 0.362, 0.6174], ["O", 0.8401, 0.1512, 0.9706], ["O", 0.6501, 0.8132, 0.5421], ["O", 0.1153, 0.843, 0.6338], ["Ca", 0.616, 0.1133, 0.8934], ["Ca", 0.6868, 0.9475, 0.6702], ["Ca", 0.2958, 0.8683, 0.5614], ["O", 0.3228, 0.699, 0.5409], ["Ca", 0.8285, 0.6229, 0.7706], ["O", 0.4706, 0.4082, 0.8763], ["Ca", 0.1737, 0.6774, 0.6146], ["O", 0.7, 0.0389, 0.9271], ["O", 0.5472, 0.1892, 0.594], ["Ca", 0.9898, 0.7968, 0.9437], ["N", 0.5285, 0.0185, 0.5448], ["Ca", 0.6071, 0.8368, 0.8764], ["O", 0.1304, 0.4867, 0.9225], ["O", 0.8965, 0.9529, 0.6686], ["Ca", 0.2388, 0.867, 0.8863], ["O", 0.8201, 0.6707, 0.9697], ["O", 0.1665, 0.4301, 0.6003], ["Ca", 0.3352, 0.546, 0.5645], ["Ca", 0.9731, 0.8458, 0.6012], ["Ca", 0.5412, 0.3244, 0.8483], ["N", 0.1391, 0.2567, 0.6443], ["Ca", 0.953, 0.0521, 0.8885], ["O", 0.7441, 0.8476, 0.5975], ["Ca", 0.214, 0.9214, 0.67], ["O", 0.8556, 0.6918, 0.8086], ["O", 0.984, 0.1572, 0.9267], ["N", 0.9964, 0.5147, 0.9676], ["O", 0.1873, 0.2338, 0.8809], ["O", 0.1506, 0.3514, 0.9698], ["Ca", 0.6471, 0.2677, 0.6387], ["O", 0.353, 0.1765, 0.9689], ["Ca", 0.6658, 0.6604, 0.5678], ["Ca", 0.637, 0.6605, 0.9469], ["Ca", 0.9013, 0.6362, 0.6484], ["O", 0.797, 0.7826, 0.8625], ["Ca", 0.8895, 0.5555, 0.5703], ["O", 0.4479, 0.886, 0.8931], ["Nb", 0.6507, 0.1769, 0.5647], ["O", 0.0094, 0.4994, 0.5429], ["O", 0.3192, 0.1253, 0.5431], ["O", 0.7835, 0.6108, 0.7322], ["Ca", 0.9466, 0.2824, 0.6257], ["O", 0.0198, 0.7174, 0.6865], ["N", 0.3392, 0.6726, 0.9661], ["O", 0.4524, 0.4244, 0.707], ["O", 0.4294, 0.4508, 0.6442], ["N", 0.6725, 0.3378, 0.5465], ["Nb", 0.8794, 0.6943, 0.8438], ["O", 0.6761, 0.8522, 0.9688], ["Ca", 0.4385, 0.3023, 0.5685], ["O", 0.3806, 0.8581, 0.5999], ["Ca", 0.6074, 0.9473, 0.6134], ["O", 0.4994, 0.4672, 0.9693], ["Ca", 0.4892, 0.8365, 0.9346], ["O", 0.765, 0.5055, 0.8556], ["O", 0.2702, 0.2017, 0.6017], ["Ca", 0.1778, 0.202, 0.9491], ["Nb", 0.3324, 0.2099, 0.8948], ["O", 0.8078, 0.1845, 0.5888], ["O", 0.3706, 0.3378, 0.9241], ["O", 0.4932, 0.4975, 0.5429], ["O", 0.7667, 0.0615, 0.8738], ["Ca", 0.0321, 0.496, 0.6844], ["Ca", 0.6708, 0.5885, 0.892], ["O", 0.6826, 0.4362, 0.6748], ["Ca", 0.3283, 0.9912, 0.9455], ["O", 0.8246, 0.176, 0.5412], ["Ca", 0.0114, 0.324, 0.5643], ["O", 0.1878, 0.3448, 0.5427], ["Nb", 0.5417, 0.3384, 0.9461], ["O", 0.7972, 0.6125, 0.6093], ["O", 0.2434, 0.5477, 0.6989], ["N", 0.6747, 0.7031, 0.6903], ["O", 0.5304, 0.6712, 0.9088], ["Ca", 0.3301, 0.0285, 0.6143], ["O", 0.993, 0.9948, 0.9683], ["Ca", 0.2178, 0.3579, 0.7159], ["Ca", 0.4283, 0.6074, 0.6742], ["Nb", 0.6562, 0.537, 0.7023], ["O", 0.4547, 0.5008, 0.5949], ["O", 0.0649, 0.7686, 0.8542]]}, "definitions": "The barrier for holes is the channel's valence edge less the insulator's, and that for electrons is the insulator's conduction edge less the channel's. By our own rule, the glass's valence edge passes over one filled level for every 20 anions, which in oxides usually puts it 0.2 to 0.7 eV under the highest, and with nitrogen can put it further. Its conduction edge passes over up to as many empty levels that are spread over fewer than ten atoms.", "run_times": ["r²SCAN and HSE06 on the channel's crystal (8 atoms): 8 s on 16 vCPUs (Intel Xeon).", "melt, quench and vibrations of the glass with PET-MAD, 6 runs (112 atoms): 1,343 to 2,165 s each on 4 vCPUs (AMD EPYC, Intel Xeon).", "r²SCAN relaxation of the glass in the DFT code, 6 runs (112 atoms): 249 to 1,914 s each on 16 vCPUs (AMD EPYC, Intel Xeon).", "levels of the glass in the DFT code, once with HSE06 and twice with dielectric-dependent PBE0, 6 runs (112 atoms): 320 to 601 s each on 16 vCPUs (AMD EPYC, Intel Xeon).", "melt and quench of the insulator on the channel with PET-MAD, 10 runs (280 atoms): 1,275 to 2,240 s each on 16 vCPUs (AMD EPYC).", "r²SCAN relaxation of the stack in the DFT code, 10 runs (376 atoms): 302 to 714 s each on 16 vCPUs (AMD EPYC, Intel Xeon)."]}